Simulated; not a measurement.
{"formula": "Sc3As2Te", "space_group": "I4/mmm", "property": "phonon-limited electrical resistivity", "method": {"name": "Harmonic phonons and their coupling to the electrons by linear response in r²SCAN, without spin–orbit coupling, and then the Boltzmann equation, whose result our own script scales to the converged plasma energy", "program": "dft", "known_error": "In our tests it gave 0.35 to 1.6 times the measured resistivities of 37 compounds, and typically 0.85 times."}, "notes": ["The mesh of phonons stands for a supercell 12 Å wide. The electrons' smearing of 0.4 eV, with which the phonons were calculated, can hide a weak charge-density wave. For the sums over the Fermi surface, the phonons and their coupling were interpolated onto a much denser mesh.", "The resistivity that is given without an axis is the inverse of the conductivity's mean over directions, the mean free path is a mean too, and the plasma energy a root mean square.", "In our tests on 20 superconductors, λ in r²SCAN was typically 1.5 times the value inferred from experiment."], "caution": "Some of these results are doubtful; see the notes after them.", "structure": {"cell": {"a": 3.979, "c": 16.777}, "sites": [["Sc", "2a", 0, 0, 0], ["Sc", "4e", 0, 0, 0.3234], ["As", "4e", 0, 0, 0.1644], ["Te", "2b", 0, 0, 0.5]], "relaxed_in": "r²SCAN", "starting_structure": "a calculated one from the Alexandria database"}, "values": {"resistivity_300K_microohm_cm": 21, "resistivity_by_axis_300K_microohm_cm": {"a": 21, "c": 23}, "resistivity_rise_300K_percent_per_K": 0.37, "resistivity_77K_microohm_cm": 2.8, "resistivity_of_8nm_wire_along_best_of_three_axes_300K_microohm_cm": 39, "current_weighted_mean_free_path_300K_nm": 9.9, "drude_lifetime_300K_fs": 15, "electronic_thermal_conductivity_by_wiedemann_franz_300K_W_per_m_K": 34, "plasma_energy_eV": 3.9, "plasma_energy_by_axis_eV": {"a": 4.0, "c": 3.7}, "root_mean_square_fermi_speed_1e6_m_per_s": 0.64, "states_of_both_spins_at_fermi_level_per_eV_per_atom": 0.31, "electron_phonon_coupling_lambda": 0.23, "transport_electron_phonon_coupling": 0.29, "phonon_energy_below_which_half_of_the_transport_coupling_lies_meV": 23, "phonon_energy_below_which_half_of_the_resistivity_at_77K_lies_meV": 17}, "ground_state": {"method": "r²SCAN", "program": "dft", "energy_above_hull_meV_per_atom": 89, "magnetic_order": "none"}, "notes_on_the_results": {"notes": ["In μΩ cm, the resistivity is 1207 times the transport coupling, λ_tr, over the square of the plasma energy in eV, times 0.94 for how fully 300 K excites the phonons, and times 0.98 for the rest: the current favours the states that scatter least, and the bands change within kT of the Fermi level. The rise with temperature and the value at 77 K are by Ziman's formula, which at 77 K lay 10 to 80% above the full Boltzmann equation in our tests.", "The wire is a square one along c, the best of three directions at right angles, whose walls scatter every electron diffusely. Wires in other directions may differ: in our two tests on cubic metals, they gave up to 7% more in NiAl, and about twice as much in ReO₃.", "The mean free path isn't scaled to the converged plasma energy, and its convergence with the mesh for the Fermi surface wasn't checked. With an eighth of the points on the mesh for the Fermi surface, the resistivity comes out 2% lower, and changes by up to 2% along single directions, and the wire's differs by 1%. The full mesh's density of states is within 3% of the converged one. The phonons' own mesh wasn't refined. The phonons were calculated directly at none of the wavevectors that would double the primitive cell, so an instability there could be missed.", "The remaining notes are on the crystal's structure and ground state.", "The crystal lies 89 meV per atom above another structure of this formula, one built by analogy with a form of Sc₃P₂Te, in space group P6_3/mmc."]}, "run_times": {"this_property": ["r²SCAN single point, 2 runs (6 atoms): 3 s (64 k-points) and 8 s (675 k-points) on 4 vCPUs (Intel Xeon 6975P-C).", "r²SCAN relaxation (6 atoms, 400 k-points, 2 steps): 8 s on 4 vCPUs (Intel Xeon Platinum 8375C).", "r²SCAN DFPT electron–phonon coupling with its ground state, Boltzmann resistivity and Eliashberg equations (6 atoms, 243 k-points, 9-point q-mesh, 4,608-point fine k- and q-mesh): 33 min on 16 vCPUs (Intel Xeon).", "Together these used 8.7 vCPU-hours."]}}